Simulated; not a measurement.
{"formula": "CaLa4Al5", "space_group": "P4/mmm", "property": "electric field gradients and quadrupole couplings", "method": {"name": "r²SCAN", "program": "dft", "known_error": "In our tests on 74 crystals, 83 quadrupole couplings of various elements lay typically 10% from the measured ones, and within 25% four times in five, though small ones can be far off."}, "notes": ["The gradients are for atoms at rest. Vzz is the tensor's principal value of largest size. A coupling is the size of eQVzz/h, for the isotope's tabulated quadrupole moment Q (Stone, IAEA, INDC(NDS)-0833, 2021). A site's number counts its element's sites in the structure's order."], "caution": "Some of these results are doubtful; see the notes after them.", "structure": {"cell": {"a": 3.752, "c": 19.378}, "sites": [["Ca", "1a", 0, 0, 0], ["La", "2g", 0, 0, 0.1948], ["La", "2g", 0, 0, 0.3987], ["Al", "1d", 0.5, 0.5, 0.5], ["Al", "2h", 0.5, 0.5, 0.0902], ["Al", "2h", 0.5, 0.5, 0.2968]], "relaxed_in": "r²SCAN", "starting_structure": "a guess, made by putting other elements into a known structure and scaling its cell"}, "values": {"sites": {"Ca": {"Vzz_1e21_V_per_m2": 0.22, "asymmetry": 0.0, "isotope": "43Ca", "quadrupole_coupling_size_MHz": 0.213, "highest_NQR_line_MHz": 0.046}, "La1": {"Vzz_1e21_V_per_m2": -2.32, "asymmetry": 0.0, "isotope": "139La", "quadrupole_coupling_size_MHz": 11.5, "highest_NQR_line_MHz": 2.47}, "La2": {"Vzz_1e21_V_per_m2": -2.71, "asymmetry": 0.0, "isotope": "139La", "quadrupole_coupling_size_MHz": 13.5, "highest_NQR_line_MHz": 2.9}, "Al1": {"Vzz_1e21_V_per_m2": -0.35, "asymmetry": 0.0, "Vzz_axis": "along c", "isotope": "27Al", "quadrupole_coupling_size_MHz": 1.22, "highest_NQR_line_MHz": 0.367}, "Al2": {"Vzz_1e21_V_per_m2": -0.18, "asymmetry": 0.0, "Vzz_axis": "along c (towards a neighbouring Al)", "isotope": "27Al", "quadrupole_coupling_size_MHz": 0.627, "highest_NQR_line_MHz": 0.188}, "Al3": {"Vzz_1e21_V_per_m2": -0.5, "asymmetry": 0.0, "Vzz_axis": "along c", "isotope": "27Al", "quadrupole_coupling_size_MHz": 1.75, "highest_NQR_line_MHz": 0.526}}}, "ground_state": {"method": "r²SCAN", "program": "dft", "energy_above_hull_meV_per_atom": 112, "magnetic_order": "none"}, "notes_on_the_results": {"notes": ["By Löwdin's projections, Al1's p orbital along the axis of Vzz holds 0.71 electrons, and the two across it 0.69 each on average; Al2's p orbital along the axis of Vzz holds 0.74 electrons, and the two across it 0.74 each on average; Al3's p orbital along the axis of Vzz holds 0.72 electrons, and the two across it 0.69 each on average. These counts move charge from anions to cations, so they compare only between sites with like neighbours, and to about 0.03 electron. In our tests an imbalance of under 0.2 electron followed the gradient poorly.", "At Ca, La1 and La2, a coarser mesh of k-points may change the gradient by up to a quarter, or by 0.04 × 10²¹ V/m² where it is small.", "The remaining notes are on the crystal's structure and ground state.", "The crystal's relaxation moved far from the starting structure."]}, "run_times": {"this_property": ["r²SCAN single point with electric field gradients, 2 runs (10 atoms): 8 s (676 k-points) and 11 s (1,452 k-points) on 16 vCPUs (AMD EPYC).", "r²SCAN single point (10 atoms, 324 k-points): 17 s on 4 vCPUs (AMD EPYC).", "Together these used 6.2 vCPU-minutes."]}}